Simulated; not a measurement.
{"formula": "Pd2TiAl", "space_group": "Fm-3m", "property": "orbital make-up of the electronic states", "method": {"name": "r²SCAN, with Löwdin's projections of the states", "program": "our DFT code", "known_error": "In our tests on 61 crystals, our DFT code and VASP agreed within 0.05 eV on a centre and 1 point on a share nine times in ten, but another choice of orbitals often changes a share by 10 to 60% of itself, and typically moves a centre by 0.1 eV, or by 0.3 for an early metal's d and 0.7 for a metal's p."}, "notes": ["Our DFT code projects the states on free atoms' orbitals, made orthogonal by Löwdin's method, and our own script averages over energy, so counts and shares are approximate.", "A shell's centre is the mean energy of the middle 80% of its filled states, over all its element's atoms, and its marks are the means around their 10% and 90% points. Its count includes its share of the bonds, so a formally empty shell has one too.", "Energies are from the Fermi level, and states are counted down to −12 eV, or −17 for Ti 3d and Al 3p. A shell may have gaps between its marks, so its centre is a mean and needn't be a level. Weight in a distant band can pull a mark far out, and the centre too.", "Densities of states are of both spins, and are converged to about 5%, except beside narrow peaks and in dips. Those at the Fermi level are averaged over about 0.1 eV, so beside a steep edge they take in its tail.", "The rest of the states lies in shells that aren't named, such as most elements' outer s, or in no orbital, as between the atoms. Most metals' empty p shells aren't projected on, so their neighbours' counts and shares take in part of that weight."], "values": {"filled_shells": {"Pd 4d": {"electrons_per_atom": 9.3, "centre_eV": -3.98, "lower_mark_eV": -5.4, "upper_mark_eV": -2.3}, "Ti 3d": {"electrons_per_atom": 2.7, "centre_eV": -2.43, "lower_mark_eV": -5.4, "upper_mark_eV": -0.2}, "Al 3p": {"electrons_per_atom": 2.5, "centre_eV": -3.41, "lower_mark_eV": -6.0, "upper_mark_eV": -0.5}}, "states_at_the_fermi_level_per_eV_per_atom": 0.82, "mean_states_per_eV_per_atom_in_ranges_from_the_fermi_level": {"−1.5 to 0 eV": 0.54, "−0.3 to 0 eV": 0.67, "0 to 0.3 eV": 0.83, "0 to 1.5 eV": 1.03}, "shares_at_the_fermi_level_percent": {"Ti 3d": 54, "Pd 4d": 25, "Al 3p": 13, "the rest": 7}, "states_at_the_fermi_level_per_eV_per_atom_of_its_element": {"Pd 4d": 0.41, "Ti 3d": 1.77, "Al 3p": 0.44}}, "structure": {"cell": {"a": 6.211}, "sites": [["Pd", "8c", 0.25, 0.25, 0.25], ["Ti", "4a", 0, 0, 0], ["Al", "4b", 0.5, 0.5, 0.5]], "relaxed_in": "r²SCAN", "starting_structure": "a calculated one from the Materials Cloud three-dimensional crystals database, as copied in the data set Massive Atomic Diversity"}, "ground_state": {"method": "r²SCAN", "program": "our DFT code", "energy_above_hull_meV_per_atom": 0, "magnetic_order": "none"}, "notes_on_the_results": {"notes": ["Within 1.5 eV of the Fermi level the density of states, per eV and atom and averaged over about 0.1 eV, is highest (1.98) at +1.05 eV. It stays above half of that from +0.83 to +1.48 eV. Within 1.5 eV of the Fermi level it is lowest (0.15) at −1.25 eV."]}, "run_times": {"this_property": ["Our DFT code, r²SCAN single point with density of states (4 atoms, 10×10×10 k-mesh, 18×18×18 k-mesh for the density of states): 7 s on 4 vCPUs (AMD EPYC)."]}}